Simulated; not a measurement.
{"title": "First ligand exchange, on amorphous SiO₂ with 4.1 OH per nm²: SiMe₂(OMe)₂ binds at O–H and loses OMe as MeOH", "sort": "first ligand exchange", "process": "Steps of this sort occur in a precursor's half-cycle of atomic layer deposition. These molecules and this surface are one of many combinations that were calculated for comparison, and need not be a working process.", "equation": "O–H* + SiMe₂(OMe)₂ → O–SiMe₂(OMe)* + MeOH", "notation": "A star marks what is bound to the surface. Me is methyl and OMe is methoxo.", "surface": "amorphous SiO₂ with 4.1 OH per nm²", "molecules": ["SiMe₂(OMe)₂, dimethoxydimethylsilane", "MeOH, methanol"], "series": [{"series": "on several surfaces: SiMe₂(OMe)₂ binds at X–H and loses OMe as MeOH", "what_changes": "the surface", "here": "amorphous SiO₂ with 4.1 OH per nm²"}, {"series": "on amorphous SiO₂ with 4.1 OH per nm²: SiMe₂L₂ binds at O–H and loses L as HL", "what_changes": "the ligand L", "here": "OMe"}, {"series": "on amorphous SiO₂ with 4.1 OH per nm²: a precursor of Si binds at O–H and loses OMe as MeOH", "what_changes": "the rest of the precursor", "here": "SiMe₂(OMe)₂"}, {"series": "on amorphous SiO₂ with 4.1 OH per nm²: SiMe₂(OMe)₂ binds at O–H and loses L as HL", "what_changes": "which ligand L reacts", "here": "OMe"}, {"series": "on amorphous SiO₂ with 4.1 OH per nm²: SiMe₂(OMe)₂ loses one OMe after another, the first as it arrives from the gas", "what_changes": "the number of ligands already lost", "here": 0}], "method": {"slab": "The slab was cut from a glass that the learned potential PET-MAD-S 1.6 quenched from the melt, and that r²SCAN+rVV10 relaxed to zero stress. Its lower part is held, and the cut bonds there are capped with H or OH. That potential chose which silanols to condense, and annealed the top, and r²SCAN+rVV10 then chose among several forms. This is one patch of 1.5 nm² of one glass, whose sites differ from each other and from other patches'. It has strained small rings, and hollows about 5 Å deep. For this record DFT relaxed all but the 34 held atoms of the slab's 101 (Si₂₉H₁₂O₆₀), in a periodic cell of 12.05 by 12.04 Å at 91° (1.45 nm²) that is 27.5 Å high. Any DFT that went into making the slab beforehand, as for its lattice constants, was done in our DFT code, another plane-wave PAW code.", "dft": "Plane-wave PAW DFT in VASP 6.6.1, with a cutoff of 500 eV, the Γ point alone, Gaussian smearing of 0.01 eV and a dipole correction. Each gas is one molecule in a box, at the same cutoff. The PAW datasets are VASP's C_GW_new, H_GW, O_GW_new and Si, whose projectors are applied in real space on slabs. Structures were converged on r²SCAN+rVV10's own forces, to 0.03 eV/Å unless a doubt says otherwise, by our optimiser, in which a learned potential only chooses the next point. Each energy is then a single point from a fresh start, with its total moment held at a whole number. Where a closed shell on a slab had orbitals that polarise easily, or a narrow gap, a start with opposed moments was tried too, and a triplet if that won, if the gap was narrow or, in r²SCAN+rVV10, if one atom had filled and empty levels close together. A molecule with a small gap was tried at other total moments. Other methods began from r²SCAN+rVV10's moments, and on a slab kept an open shell's total. The lowest state is given, and that search can miss a lower one. The values in HSE06-D3(BJ), rev-vdW-DF2 and RPBE are such single points on r²SCAN+rVV10's structures, and not those methods' own minima or saddles. RPBE has no dispersion term, so can put a state that dispersion binds, as it does a large adsorbed molecule, far too high. Short launches in RPBE start each run, seed its spins, and print the charges of r²SCAN+rVV10's orbitals, which they then hold still. Their energies and forces, of which VASP can warn, aren't used.", "search": "Paths were searched with the potential PET-MAD (PET-MAD-S 1.6, learned from r²SCAN without spin), with D3(BJ) added. From 14 choices of reacting atoms it relaxed 224 poses with the bonds half made, tried to climb from 32 of them to saddles, and drove the bonds from 20 other starts, and found 46 paths, repeats included. The choices were of these sorts: at an OH bonded to one Si, with that group's own hydrogen; at an OH bonded to one Si, whose proton is passed on by an OH bonded to one Si. A second learned potential made 192 further searches for saddles and relaxed 200 poses of the adsorbed gas. 9 of the lowest paths were then tried in DFT. The record gives one that runs downhill from the gas if there is one, and otherwise the lowest, preferring those without side reactions. Each saddle has a negative curvature in DFT, and was followed down on both sides. A lower path, or another reaction altogether, may exist. Any barrier between the gas and the path's start wasn't searched for in DFT.", "clusters": "A value “on a cluster” is the slab's in HSE06-D3(BJ), plus the named method's less HSE06-D3(BJ)'s on C4H16O3Si2, which is cut from each structure around the reacting atoms, with H on its 3 cut bonds. A gas is its own cluster. Those runs are PySCF's, all-electron and scalar-relativistic (X2C), with density fitting and no counterpoise correction. The functionals are in x2c-TZVPPall with added diffuse functions, and the VV10 and rVV10 terms are evaluated on densities that were converged without them. CCSD(T) is on restricted Hartree–Fock orbitals in x2c-TZVPPall, with a frozen core, and without the empty natural orbitals that MP2 and HSE06 hardly fill. MP2 adds those orbitals and the step to x2c-QZVPPall with diffuse functions, without extrapolating. Whatever the cluster leaves out, such as most of a molecule's binding by dispersion, stays the hybrid's. As a test of the cut, the change from r²SCAN+rVV10 to HSE06-D3(BJ) in the barrier differs by 0.01 eV between cluster and slab, or 1% of that value. In six other cases, ωB97M-V's values on a cluster lay a mean 0.07 eV (6%) from its values on the whole slab in our DFT code, mostly binding more, and 0.19 eV (25%) for one adsorption.", "zero_point_terms": "They are harmonic, from the vibrations of 18 atoms at and around the reacting bonds, with all the others held. Each is for r²SCAN+rVV10's own states, and needn't suit a method whose value is between others. None is given for a value whose free molecule isn't wholly among those atoms. DFT's are from central differences of 0.03 Å, which soften the turning of an X–H, so that a free H₂'s or HF's reads up to about 200i cm⁻¹. "}, "known_errors": ["This sort of step missed our check against measurements. Against 4 measured apparent activation energies, of silanes with silica's OH and of water with Al–CH₃, with zero-point terms added, r²SCAN+rVV10 was off by 0.27 eV on average (31% of their mean size), and too low in 2. On the same structures the error was 0.26 eV (30%) in HSE06-D3(BJ), 0.28 eV (33%) in rev-vdW-DF2, 0.48 eV (56%) in RPBE. Of 5 differences over 0.3 eV between those cases, r²SCAN+rVV10 had the right sign in 3, and was off by 0.45 eV (55%) on average. One reference was measured in supercritical CO₂, and one is our slope through two measured rates. No barrier of a metal precursor, or on a nitride, was checked. As a rough test of energies, one molecule's ligand exchanges in r²SCAN+rVV10 released this share of a whole cycle's measured heat, which includes the film's condensation: 72% for Al₂O₃. These checks, and any counts of repeated searches, are from calculations in our DFT code, another code. On our DFT code's structures for 81 cases, VASP's barriers and energies differed from that code's by a mean 0.016 eV in r²SCAN+rVV10 (1.4% of their mean size), by 0.009 eV or less in HSE06-D3(BJ) and RPBE (under 1%), and by 0.031 eV in rev-vdW-DF2 (3%). In the 38 quickest of 64 cases that were repeated whole, r²SCAN+rVV10's values differed by a median 0.013 eV (1%). But three of those searches ended with another path or site, and had values up to fourfold, or 1.5 eV, apart.", "In 97 random steps of this kind, searched with one potential, a second search with twice the tries found a path more than 0.1 eV lower, or one with no barrier, in 16, where barriers averaged 0.9 eV. Three slower ones hadn't ended, and neither search can find a mechanism that wasn't among its routes.", "In our DFT code, a finer k-mesh moved barriers and reaction energies by under 0.01 eV on average (under 1%), and by 0.17 eV at most.", "Energies are electronic ones, extrapolated to no smearing, with no zero-point, thermal or entropy terms and no spin–orbit coupling. They hold for this slab and coverage, and the slab's size wasn't varied for this case."], "reacting_bonds": {"site_and_mechanism": "at an OH bonded to one Si, with that group's own hydrogen", "bonds_to_form": ["H101–O117", "Si102–O100"], "bonds_to_break": ["O100–H101", "Si102–O117"]}, "outcome": "One saddle was found on the path.", "values": [{"quantity": "barrier", "definition": "The energy of the saddle less that of the adsorbed complex. The path itself starts 0.38 eV above the latter, and no barrier between those two was calculated.", "eV": {"r²SCAN+rVV10": 1.5, "CCSD(T) on a cluster": 1.61, "HSE06-D3(BJ)": 1.6, "rev-vdW-DF2": 1.47, "RPBE": 1.27, "ωB97M-V on a cluster": 1.54}, "agreement": "The slab's 3 methods with dispersion span 0.13 eV, or 9% of r²SCAN+rVV10's value.", "zero_point_term_to_add_eV": {"r²SCAN+rVV10": 0.01}}, {"quantity": "saddle's energy from the gas", "definition": "The energy of the saddle less that of the reactants apart. It's negative where the saddle lies below the gas's level.", "eV": {"r²SCAN+rVV10": 0.26, "CCSD(T) on a cluster": 0.33, "HSE06-D3(BJ)": 0.29, "rev-vdW-DF2": 0.25, "RPBE": 1.41, "ωB97M-V on a cluster": 0.25}, "agreement": "The slab's 3 methods with dispersion agree on the sign, and span 0.04 eV, or 15% of r²SCAN+rVV10's value. RPBE, without dispersion, has the same sign as r²SCAN+rVV10."}, {"quantity": "reverse barrier", "definition": "The energy of the saddle less that of the path's end.", "eV": {"r²SCAN+rVV10": 1.33, "CCSD(T) on a cluster": 1.47, "HSE06-D3(BJ)": 1.44, "rev-vdW-DF2": 1.28, "RPBE": 1.56, "ωB97M-V on a cluster": 1.39}, "agreement": "The slab's 3 methods with dispersion span 0.16 eV, or 12% of r²SCAN+rVV10's value.", "zero_point_term_to_add_eV": {"r²SCAN+rVV10": 0.0}}, {"quantity": "largest rise", "definition": "Each method's own largest rise from one state to a later one, between the reactants and the products, among the states that it calculated. In r²SCAN+rVV10 it's from the adsorbed complex to the saddle.", "eV": {"r²SCAN+rVV10": 1.5, "CCSD(T) on a cluster": 1.61, "HSE06-D3(BJ)": 1.6, "rev-vdW-DF2": 1.47, "RPBE": 1.41, "ωB97M-V on a cluster": 1.54}, "agreement": "The slab's 3 methods with dispersion span 0.13 eV, or 9% of r²SCAN+rVV10's value.", "zero_point_term_to_add_eV": {"r²SCAN+rVV10": 0.01}}, {"quantity": "adsorption energy", "definition": "The energy of the adsorbed complex less that of the reactants apart. It's negative where the gas binds, before it reacts. Only places near the reacting sites were searched.", "eV": {"r²SCAN+rVV10": -1.25, "CCSD(T) on a cluster": -1.29, "HSE06-D3(BJ)": -1.3, "rev-vdW-DF2": -1.22, "RPBE": 0.14, "ωB97M-V on a cluster": -1.29}, "agreement": "The slab's 3 methods with dispersion agree on the sign, and span 0.08 eV, or 6% of r²SCAN+rVV10's value. RPBE, without dispersion, has the opposite sign to r²SCAN+rVV10."}, {"quantity": "reaction energy", "definition": "The energy of the products apart less that of the reactants apart. It's negative where the step releases energy. The surface after was relaxed from this path's end, and may not be in its lowest form.", "eV": {"r²SCAN+rVV10": -0.72, "CCSD(T) on a cluster": -0.81, "HSE06-D3(BJ)": -0.83, "rev-vdW-DF2": -0.7, "RPBE": -0.21, "ωB97M-V on a cluster": -0.8}, "agreement": "The slab's 3 methods with dispersion agree on the sign, and span 0.13 eV, or 18% of r²SCAN+rVV10's value. RPBE, without dispersion, has the same sign as r²SCAN+rVV10."}, {"quantity": "reaction energy to the lowest product found", "definition": "The same equation's energy, to the lowest product of a separate search over sites and conformers, which a learned potential proposed and DFT relaxed. No path to that product was calculated. This case's series take this value. Its route or site, before it relaxed: at an OH bonded to one Si, with that group's own hydrogen. In it O92 is bonded to Si71 and Si102; Si102 is bonded to O92, O117, C103 and C107.", "eV": {"r²SCAN+rVV10": -0.85, "HSE06-D3(BJ)": -0.95, "rev-vdW-DF2": -0.84, "RPBE": -0.32}, "agreement": "The slab's 3 methods with dispersion agree on the sign, and span 0.11 eV, or 13% of r²SCAN+rVV10's value. RPBE, without dispersion, has the same sign as r²SCAN+rVV10."}, {"quantity": "reaction energy before anything leaves", "definition": "The energy of the path's end less that of the reactants apart.", "eV": {"r²SCAN+rVV10": -1.07, "CCSD(T) on a cluster": -1.14, "HSE06-D3(BJ)": -1.15, "rev-vdW-DF2": -1.03, "RPBE": -0.15, "ωB97M-V on a cluster": -1.14}, "agreement": "The slab's 3 methods with dispersion agree on the sign, and span 0.12 eV, or 11% of r²SCAN+rVV10's value. RPBE, without dispersion, has the same sign as r²SCAN+rVV10."}, {"quantity": "desorption energy of what leaves", "definition": "The energy of the products apart less that of the path's end. It includes the surface's relaxation afterwards, and no barrier to it was searched for.", "eV": {"r²SCAN+rVV10": 0.36, "CCSD(T) on a cluster": 0.33, "HSE06-D3(BJ)": 0.32, "rev-vdW-DF2": 0.33, "RPBE": -0.06, "ωB97M-V on a cluster": 0.33}, "agreement": "The slab's 3 methods with dispersion agree on the sign, and span 0.04 eV, or 11% of r²SCAN+rVV10's value. RPBE, without dispersion, has the opposite sign to r²SCAN+rVV10.", "zero_point_term_to_add_eV": {"r²SCAN+rVV10": -0.07}}], "rate_constants": {"about": "log₁₀ of rates in s⁻¹ over one saddle at one site, by harmonic transition-state theory. Each takes its method's energies, and r²SCAN+rVV10's quantum vibrations of the atoms that the zero-point terms cover, with those under 50 cm⁻¹ raised to that. The spread is that of the methods with dispersion. It isn't the whole error, since tunnelling, other paths, anharmonic motion and the other atoms' entropy are left out. None is given where a barrier is too low for the theory, or from a molecule that the method binds by under 3kT. They haven't been checked against measurements, and aren't rates of growth or etching.", "tables": [{"of": "From the adsorbed complex over the saddle. The molecule can desorb instead, so this doesn't rank gases by how readily they react.", "rates": [{"celsius": 100, "log10_per_second": {"r²SCAN+rVV10": -8.5, "CCSD(T) on a cluster": -10.0, "HSE06-D3(BJ)": -9.8, "rev-vdW-DF2": -8.1, "RPBE": null, "ωB97M-V on a cluster": -9.1}, "spread_in_decades": 1.9}, {"celsius": 200, "log10_per_second": {"r²SCAN+rVV10": -4.2, "CCSD(T) on a cluster": -5.4, "HSE06-D3(BJ)": -5.2, "rev-vdW-DF2": -3.9, "RPBE": null, "ωB97M-V on a cluster": -4.7}, "spread_in_decades": 1.5}, {"celsius": 300, "log10_per_second": {"r²SCAN+rVV10": -1.5, "CCSD(T) on a cluster": -2.4, "HSE06-D3(BJ)": -2.3, "rev-vdW-DF2": -1.2, "RPBE": null, "ωB97M-V on a cluster": -1.8}, "spread_in_decades": 1.2}, {"celsius": 400, "log10_per_second": {"r²SCAN+rVV10": 0.5, "CCSD(T) on a cluster": -0.3, "HSE06-D3(BJ)": -0.2, "rev-vdW-DF2": 0.7, "RPBE": null, "ωB97M-V on a cluster": 0.2}, "spread_in_decades": 1.0}]}, {"of": "Backwards from the path's end over the saddle. The molecule can desorb instead, so this doesn't rank gases by how readily they react.", "rates": [{"celsius": 100, "log10_per_second": {"r²SCAN+rVV10": -6.0, "CCSD(T) on a cluster": -7.9, "HSE06-D3(BJ)": -7.5, "rev-vdW-DF2": -5.4, "RPBE": null, "ωB97M-V on a cluster": -6.9}, "spread_in_decades": 2.5}, {"celsius": 200, "log10_per_second": {"r²SCAN+rVV10": -2.3, "CCSD(T) on a cluster": -3.7, "HSE06-D3(BJ)": -3.4, "rev-vdW-DF2": -1.8, "RPBE": null, "ωB97M-V on a cluster": -2.9}, "spread_in_decades": 1.9}, {"celsius": 300, "log10_per_second": {"r²SCAN+rVV10": 0.2, "CCSD(T) on a cluster": -1.0, "HSE06-D3(BJ)": -0.8, "rev-vdW-DF2": 0.6, "RPBE": null, "ωB97M-V on a cluster": -0.4}, "spread_in_decades": 1.6}, {"celsius": 400, "log10_per_second": {"r²SCAN+rVV10": 1.9, "CCSD(T) on a cluster": 0.9, "HSE06-D3(BJ)": 1.1, "rev-vdW-DF2": 2.2, "RPBE": null, "ωB97M-V on a cluster": 1.4}, "spread_in_decades": 1.3}]}]}, "notes": ["HSE06-D3(BJ)'s exact exchange is on VASP's coarser grid (PRECFOCK = Fast). "], "states": {"about": "All of these are r²SCAN+rVV10's, unless a key names another method. An atom's number is its place in the cell, and a bonded neighbour is any atom within about 1.3 times the sum of the covalent radii, which at a saddle can be a mere contact. Energies count from the surface before the step, with any arriving gas far away. An imaginary wavenumber is from DFT's curvature along a direction that the optimiser's model gave, so its size is roughly a lower limit. Stiff vibrations are the harmonic ones above 1300 cm⁻¹, of the atoms around the reacting bonds alone. A slab's gap and edges are those of the whole thin slab at its k-points, surface states and underside included, so they aren't the material's own. Where a molecule has no bound empty level, its LUMO is a state of its box. The dipole is the whole cell's, and is positive where its positive end is on top. Bader's charges are from VASP's smooth valence density, in basins that critic2 found, and in tests lay up to 0.23 e from those of our DFT code (about 6% of Si's, and 10% of H's). ", "in_order": [{"state": "the surface before the step", "is": "a minimum", "lengths_Å": {"O100–H101": 0.96}, "stiff_vibrations_per_cm": [3838], "bonded_neighbours_Å": {"O100": "H101 0.96, Si79 1.63", "H101": "O100 0.96"}, "bader_charges_e": {"O100": -1.49, "H101": 0.7}, "gap_eV": {"r²SCAN+rVV10": 6.2, "HSE06-D3(BJ)": 7.32}, "band_edges_from_the_vacuum_eV": {"r²SCAN+rVV10": {"highest_filled": -8.14, "lowest_empty": -1.94}, "HSE06-D3(BJ)": {"highest_filled": -9.09, "lowest_empty": -1.78}}, "dipole_e_Å": -0.5}, {"state": "the arriving gas", "is": "a molecule of SiC₄H₁₂O₂", "lengths_Å": {"Si102–O117": 1.65}, "bonded_neighbours_Å": {"Si102": "O112 1.65, O117 1.65, C107 1.85, C103 1.85", "O117": "C116 1.42, Si102 1.65"}, "bader_charges_e": {"Si102": 3.0, "O117": -1.39}, "homo_lumo_gap_eV": {"r²SCAN+rVV10": 6.46, "HSE06-D3(BJ)": 6.97}}, {"state": "the adsorbed complex", "is": "a minimum off the path, the lowest that was found with the gas whole, which may lie at another site", "energy_eV": -1.25, "lengths_Å": {"Si102–O117": 1.67, "O117–H97": 1.67, "O112–H101": 1.79}, "bonded_neighbours_Å": {"H97": "O96 0.99", "H101": "O100 0.98", "Si102": "O112 1.66, O117 1.67, C107 1.84, C103 1.84", "O112": "C111 1.44, Si102 1.66", "O117": "C116 1.44, Si102 1.67"}, "bader_charges_e": {"H97": 0.7, "H101": 0.7, "Si102": 3.0, "O112": -1.38, "O117": -1.38, "sum over the atoms from the gas": 0.07}, "gap_eV": {"r²SCAN+rVV10": 5.59, "HSE06-D3(BJ)": 6.55}, "dipole_e_Å": -0.44}, {"state": "the path's start", "is": "a minimum", "energy_eV": -0.87, "lengths_Å": {"H101–O117": 1.62, "Si102–O100": 3.59, "O100–H101": 1.0, "Si102–O117": 1.68}}, {"state": "the saddle", "is": "a saddle", "energy_eV": 0.26, "lengths_Å": {"H101–O117": 0.99, "Si102–O100": 2.21, "O100–H101": 1.7, "Si102–O117": 1.82}, "angles_deg": {"O100–H101–O117": 118, "Si102–O117–H101": 102, "H101–O100–Si102": 69, "O117–Si102–O100": 70}, "bonded_neighbours_Å": {"O100": "Si79 1.60, Si102 2.21", "H101": "O117 0.99", "Si102": "O112 1.67, O117 1.82, O100 2.21, C107 1.85, C103 1.86", "O117": "H101 0.99, C116 1.46, Si102 1.82"}, "bader_charges_e": {"O100": -1.55, "H101": 0.69, "Si102": 2.97, "O117": -1.34}, "gap_eV": {"r²SCAN+rVV10": 5.34, "HSE06-D3(BJ)": 6.37}, "dipole_e_Å": -0.33}, {"state": "the path's end", "is": "a minimum", "energy_eV": -1.07, "lengths_Å": {"H101–O117": 0.97, "Si102–O100": 1.68, "O100–H101": 4.55, "Si102–O117": 4.11}, "bonded_neighbours_Å": {"O100": "Si79 1.61, Si102 1.68", "H101": "O117 0.97", "Si102": "O112 1.63, O100 1.68, C103 1.84, C107 1.85", "O117": "H101 0.97, C116 1.43"}, "bader_charges_e": {"O100": -1.63, "H101": 0.67, "Si102": 3.0, "O117": -1.23}, "gap_eV": {"r²SCAN+rVV10": 5.16, "HSE06-D3(BJ)": 6.16}, "dipole_e_Å": -0.51}, {"state": "the surface after the step", "is": "a minimum", "lengths_Å": {"Si102–O100": 1.66}, "bonded_neighbours_Å": {"O100": "Si79 1.62, Si102 1.66", "Si102": "O112 1.65, O100 1.66, C103 1.84, C107 1.85"}, "bader_charges_e": {"O100": -1.64, "Si102": 3.0}, "gap_eV": {"r²SCAN+rVV10": 6.11, "HSE06-D3(BJ)": 7.1}, "band_edges_from_the_vacuum_eV": {"r²SCAN+rVV10": {"highest_filled": -7.74, "lowest_empty": -1.63}, "HSE06-D3(BJ)": {"highest_filled": -8.53, "lowest_empty": -1.43}}, "dipole_e_Å": -0.27}, {"state": "the leaving gas", "is": "a molecule of CH₄O", "lengths_Å": {"H101–O117": 0.96}, "stiff_vibrations_per_cm": [1368, 1466, 1488, 1501, 2982, 3037, 3104, 3794], "bonded_neighbours_Å": {"H101": "O117 0.96", "O117": "H101 0.96, C116 1.42"}, "bader_charges_e": {"H101": 0.61, "O117": -1.17}, "homo_lumo_gap_eV": {"r²SCAN+rVV10": 6.38, "HSE06-D3(BJ)": 7.04}}]}, "structures": {"about": "Positions in Å of the reacting groups and the atoms that hold them, with the vacuum along +z. The slab is periodic in its plane, so two bonded atoms may be printed a cell apart. The minima and saddles are r²SCAN+rVV10's.", "the path's start": "Si79 11.21 6.59 14.83; O100 11.14 5.29 15.80; H101 11.98 4.76 15.94; Si102 13.72 3.82 17.83; C103 12.42 2.78 18.63; H104 12.56 2.73 19.72; H105 11.42 3.19 18.45; H106 12.46 1.76 18.25; C107 13.80 5.57 18.41; H108 12.87 6.11 18.17; H109 14.62 6.11 17.92; H110 13.95 5.63 19.49; C111 16.37 3.39 17.45; O112 15.12 2.99 17.99; H113 17.04 2.53 17.45; H114 16.83 4.18 18.05; H115 16.27 3.75 16.42; C116 13.61 2.84 15.31; O117 13.36 3.95 16.19; H118 14.53 3.02 14.75; H119 12.77 2.77 14.62; H120 13.69 1.90 15.86", "the saddle": "Si79 11.19 6.56 14.84; O100 11.19 5.24 15.74; H101 12.36 4.17 15.15; Si102 12.28 4.26 17.39; C103 10.64 3.44 17.74; H104 9.96 4.17 18.20; H105 10.13 3.09 16.85; H106 10.77 2.62 18.45; C107 12.70 5.95 18.00; H108 11.85 6.63 17.94; H109 13.51 6.40 17.42; H110 13.03 5.89 19.04; C111 14.66 3.55 18.48; O112 13.30 3.25 18.24; H113 15.19 2.62 18.70; H114 14.77 4.22 19.34; H115 15.15 4.03 17.61; C116 13.80 2.63 15.41; O117 13.02 3.80 15.80; H118 14.68 2.98 14.87; H119 13.17 1.99 14.78; H120 14.06 2.11 16.32", "the path's end": "Si79 11.22 6.60 14.87; O100 11.20 5.34 15.87; H101 13.94 2.03 14.37; Si102 11.65 4.93 17.44; C103 10.55 3.55 17.98; H104 9.51 3.87 18.07; H105 10.59 2.71 17.28; H106 10.87 3.18 18.96; C107 11.51 6.46 18.47; H108 10.49 6.87 18.43; H109 12.19 7.24 18.13; H110 11.74 6.24 19.52; C111 14.25 5.02 16.75; O112 13.18 4.35 17.41; H113 15.18 4.69 17.21; H114 14.18 6.11 16.85; H115 14.26 4.76 15.69; C116 14.72 1.71 16.15; O117 13.63 2.04 15.29; H118 15.60 2.31 15.92; H119 14.98 0.65 16.08; H120 14.39 1.93 17.17"}, "run_times": ["search for the step's paths with the learned potential PET-MAD and D3(BJ) (120 atoms): 7,045 s on 16 vCPUs (AMD EPYC).", "first guesses at the step's saddles with the learned potential PET-MAD and D3(BJ) (120 atoms): 540 s on 16 vCPUs (AMD EPYC).", "searches for saddles and their ends with a learned potential, and not DFT, 3 runs (120 atoms): 48 to 476 s each on one shared H100.", "relaxations with a learned potential, and not DFT, 2 runs (114 to 120 atoms): 56 to 69 s each on one shared H100.", "checks of the proposed structures with the learned potential PET-MAD and D3(BJ), 2 runs (120 atoms): 96 to 237 s each on 8 vCPUs (AMD EPYC).", "search for the lowest product with the learned potential PET-MAD and D3(BJ) (120 atoms): 736 s on 16 vCPUs (AMD EPYC).", "single points of a molecule or a capped cluster in HSE06-D3(BJ), ωB97M-V, r²SCAN+rVV10, in a triple-zeta basis, in PySCF, 7 runs (6 to 25 atoms): 25 to 253 s each on 8 vCPUs (AMD EPYC, Intel Xeon).", "CCSD(T) of a molecule or a capped cluster in a triple-zeta basis, with MP2 in a quadruple-zeta one, in PySCF, 2 runs (6 atoms): 13 to 15 s each on 8 vCPUs (AMD EPYC).", "CCSD(T) of a molecule or a capped cluster in a triple-zeta basis, with MP2 in a quadruple-zeta one, in PySCF, 5 runs (19 to 25 atoms): 147 to 771 s each on 16 vCPUs (AMD EPYC)."]}